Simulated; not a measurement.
{"formula": "Zr2Be17", "space_group": "R-3m", "property": "Seebeck coefficient against doping and temperature", "of": {"carriers": "electrons"}, "method": {"name": "Boltzmann equation at a constant relaxation time, on r²SCAN's bands with spin–orbit coupling", "program": "The DFT code and BoltzTraP2 26.3.1", "known_error": "In our tests on six undoped semimetals at 300 K, it had the wrong sign in four, and missed the measured coefficients by 9 to 177 μV/K. In later tests with the DFT code on ScAs and WSi₂, whose bands overlap by over 1 eV, it had the right signs, and missed their small coefficients by up to 7 μV/K. Our only test on a doped crystal whose bands overlap by over 0.1 eV in r²SCAN was Cu₃SbSe₄, which is really a semiconductor, and there it missed measured coefficients by up to 340 μV/K."}, "notes": ["Each mass is that of one parabolic band with as many electrons and the same conductivity or Seebeck coefficient. Those are of the electrons alone, and count the undoped crystal's own among them.", "The values without an axis are for grains of all orientations side by side.", "While one sign of carrier conducts, the coefficient depends on how the relaxation time changes with energy, and not on its length. The second set of values has scattering in proportion to the density of states, which in doped crystals missed measurements by more, nearly always falling short, and sometimes had the wrong sign. Among undoped semimetals it had the measured sign in CoSi, NbP, NbAs, TaAs and ScAs, but on r²SCAN's bands not in Fe₂VAl.", "Doping only moves the Fermi level in the static crystal's bands, which is crude at 10²¹ per cm³. Phonon drag and polarons are left out, and whether the crystal can be so doped or so heated isn't calculated."], "caution": "Some of these results are doubtful; see the notes after them.", "structure": {"cell": {"a": 7.51, "c": 10.975}, "sites": [["Zr", "6c", 0, 0, 0.3374], ["Be", "6c", 0, 0, 0.0963], ["Be", "9d", 0.5, 0, 0.5], ["Be", "18f", 0.2867, 0, 0], ["Be", "18h", 0.166, 0.834, 0.4911]], "relaxed_in": "r²SCAN", "starting_structure": "a calculated one from the Materials Project"}, "values": {"net_doping_per_cm3": [1e+18, 1e+19, 1e+20, 1e+21], "seebeck_coefficient_microvolt_per_K": {"300 K": [2, 2, 1, -1], "600 K": [4, 4, 3, 1], "900 K": [5, 5, 5, 4]}, "seebeck_coefficient_with_scattering_by_density_of_states_microvolt_per_K": {"300 K": [0, 0, 0, 3], "600 K": [5, 5, 4, 0], "900 K": [5, 5, 4, -1]}, "seebeck_coefficient_by_axis_microvolt_per_K": {"a": {"300 K": [5, 4, 4, 2], "600 K": [8, 8, 8, 6], "900 K": [11, 11, 11, 10]}, "c": {"300 K": [-3, -3, -4, -7], "600 K": [-5, -5, -5, -8], "900 K": [-5, -5, -6, -7]}}, "conductivity_over_relaxation_time_1e18_per_ohm_m_s": {"300 K": [330, 330, 320, 330], "600 K": [330, 330, 330, 330], "900 K": [340, 330, 330, 330]}, "conductivity_over_relaxation_time_by_axis_1e18_per_ohm_m_s": {"a": {"300 K": [320, 320, 320, 310], "600 K": [320, 320, 320, 310], "900 K": [330, 330, 330, 320]}, "c": {"300 K": [340, 340, 340, 350], "600 K": [350, 350, 350, 360], "900 K": [350, 350, 350, 360]}}, "undoped_seebeck_coefficient_microvolt_per_K": {"300 K": 2, "600 K": 4, "900 K": 5}, "undoped_seebeck_coefficient_with_scattering_by_density_of_states_microvolt_per_K": {"300 K": 0, "600 K": 5, "900 K": 5}, "undoped_seebeck_coefficient_by_axis_microvolt_per_K": {"a": {"300 K": 5, "600 K": 8, "900 K": 11}, "c": {"300 K": -3, "600 K": -5, "900 K": -5}}, "undoped_conductivity_over_relaxation_time_1e18_per_ohm_m_s": {"300 K": 330, "600 K": 330, "900 K": 340}, "undoped_conductivity_over_relaxation_time_by_axis_1e18_per_ohm_m_s": {"a": {"300 K": 320, "600 K": 320, "900 K": 330}, "c": {"300 K": 340, "600 K": 350, "900 K": 350}}, "undoped_carriers_of_each_sign_per_cm3": {"300 K": 2e+21, "600 K": 2.1e+21, "900 K": 2.2e+21}, "fermi_level_above_the_conduction_band_bottom_eV": {"300 K": [0.49, 0.49, 0.49, 0.54], "600 K": [0.49, 0.49, 0.49, 0.54], "900 K": [0.49, 0.49, 0.49, 0.54]}, "conductivity_mass_in_electron_masses": {"300 K": [0.34, 0.34, 0.35, 0.38], "600 K": [0.35, 0.35, 0.36, 0.39], "900 K": [0.37, 0.38, 0.38, 0.41]}, "seebeck_mass_in_electron_masses": {"300 K": [1.2, 1.2, 1.2, 1.2], "600 K": [1.1, 1.1, 1.1, 1.1], "900 K": [1.0, 1.0, 1.0, 1.0]}, "highest_power_factor_over_relaxation_time_1e10_W_per_m_K2_s": {"300 K": 0.039}, "doping_at_that_power_factor_per_cm3": {"300 K": 1e+21}, "seebeck_coefficient_at_that_power_factor_microvolt_per_K": {"300 K": -1}, "overlap_of_these_bands_eV": 1.13}, "ground_state": {"method": "r²SCAN", "program": "dft", "energy_above_hull_meV_per_atom": 0, "magnetic_order": "none"}, "notes_on_the_results": {"notes": ["The undoped crystal's own electrons and holes change the coefficient by 10 μV/K or more up to 10²¹ per cm³ at 300 K, up to 10²¹ at 600 K and up to 10²¹ at 900 K, and the second set's often at heavier doping and lower temperature too. Those values, of which some even have their sign reversed, hang on the overlap, and on giving electrons and holes the same relaxation time.", "The bands have an overlap of 1.13 eV, against an overlap of 1.12 eV without spin–orbit coupling. A narrow gap or an overlap can change much with the method, and these results with it.", "Within 0.3 eV of their bottom, the conduction bands have minima at a point near k = (0.32, 0, 0.65) (6 valleys) and at a point near k = (0.18, 0.18, 0) (6 valleys, 0.17 eV higher). Here k is in the reciprocal axes of the conventional cell. Valleys with a barrier of under 15 meV between them count as one.", "BoltzTraP2 interpolated the bands from 709 k-points that symmetry leaves distinct, and misses further points in and around the overlap by about 12 meV.", "If the real crystal has a gap, even HSE06 may leave it too narrow or closed, since the structure was relaxed without one, which can move the bonds that set it.", "The undoped values hang on the overlap, and the coefficient above all on the assumption that electrons and holes have the same relaxation time.", "The highest power factor is sought among the dopings of 10¹⁷ to 10²¹ per cm³ that give the coefficient the carriers' own sign, and leave the Fermi level within 0.5 eV of the overlap. At 300 K it is still rising at one of those limits. At 600 and 900 K there is no such doping. At 300 K its coefficient is under 100 μV/K in size, so the carriers' own conduction of heat would leave a poor thermoelectric."]}, "run_times": {"this_property": ["r²SCAN+SOC single point with band energies, 4 runs (19 atoms, 400 k-points): from 17 s (bands at 31 k-points) to 48 s (bands at 261 k-points) on 16 vCPUs, summing to 2.1 min.", "BoltzTraP2, band interpolation and Boltzmann transport (19 atoms, 9 bands, 709 irreducible k-points): 19 s on 4 vCPUs (AMD EPYC).", "BoltzTraP2, band interpolation and search for valleys (19 atoms, 9 bands, 709 irreducible k-points): 15 s on 4 vCPUs (AMD EPYC).", "Together these used 36 vCPU-minutes."]}}